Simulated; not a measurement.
{"formula": "CaTiF6", "space_group": "Fm-3m", "property": "infrared spectrum", "method": {"name": "r²SCAN, from the harmonic vibrations at Γ and the Born charges", "program": "dft", "known_error": "In our tests of r²SCAN on 200 measured infrared and Raman lines of 41 crystals, half of the frequencies were within 1.6% and nine in ten within 7%, soft ones worst, but no intensity was compared with a measurement."}, "notes": ["By symmetry, the optical modes are A1g + Eg + T2g, seen in Raman spectra alone; 3T1u, seen in infrared spectra alone; and T1g + T2u, seen in neither.", "Only a few kinds of bond are examined in naming a mode's motion, so it may also stretch others.", "The lines are at their harmonic, transverse frequencies, and a negative one is imaginary. Stability away from Γ wasn't calculated. Intensities are areas, averaged over directions and for a mole of the formula as it's written. A relative one has the largest as 100, and is null where symmetry forbids the line. Only the main shares of the kinetic energy are given.", "The remaining notes are on the crystal's structure and ground state.", "A measured crystal that otherwise matches it is reported with a distortion to a lower symmetry, which the calculated one lacks.", "The gap of a halide in r²SCAN is typically 25 to 35% too narrow, by our tests."], "caution": "Some of these results are doubtful; see the notes after them.", "values": {"infrared_active_lines": 3, "strongest_line_cm-1": 552, "its_intensity_km_per_mol": 2832, "total_intensity_km_per_mol": 3782, "highest_polar_longitudinal_frequency_cm-1": 703, "lines": [{"frequency_cm-1": -17, "symmetry": "T1g", "relative_intensity": null, "raman_active": false, "kinetic_energy": "F 100%", "motion": "turns TiF₆ groups"}, {"frequency_cm-1": 140, "symmetry": "T2u", "relative_intensity": null, "raman_active": false, "kinetic_energy": "F 100%", "motion": "bends TiF₆ groups"}, {"frequency_cm-1": 199, "symmetry": "T1u", "relative_intensity": 31, "raman_active": false, "kinetic_energy": "F 49%, Ca 48%"}, {"frequency_cm-1": 267, "symmetry": "T2g", "relative_intensity": null, "raman_active": true, "kinetic_energy": "F 100%", "motion": "bends TiF₆ groups"}, {"frequency_cm-1": 333, "symmetry": "T1u", "relative_intensity": 3, "raman_active": false, "kinetic_energy": "F 36%, Ca 32%, Ti 31%", "motion": "bends TiF₆ groups"}, {"frequency_cm-1": 490, "symmetry": "Eg", "relative_intensity": null, "raman_active": true, "kinetic_energy": "F 100%", "motion": "stretches Ti–F antisymmetrically"}, {"frequency_cm-1": 552, "symmetry": "T1u", "relative_intensity": 100, "raman_active": false, "kinetic_energy": "F 58%, Ti 42%", "motion": "stretches Ti–F antisymmetrically"}, {"frequency_cm-1": 654, "symmetry": "A1g", "relative_intensity": null, "raman_active": true, "kinetic_energy": "F 100%", "motion": "stretches Ti–F symmetrically"}]}, "structure": {"cell": {"a": 8.241}, "sites": [["Ca", "4a", 0, 0, 0], ["Ti", "4b", 0.5, 0.5, 0.5], ["F", "24e", 0.2731, 0, 0]], "relaxed_in": "r²SCAN", "starting_structure": "a calculated one from the Alexandria database"}, "ground_state": {"method": "r²SCAN", "program": "dft", "energy_above_hull_meV_per_atom": 0, "magnetic_order": "none"}, "notes_on_the_results": {"notes": ["The Born charges, as means over directions and each element's atoms, are 2.74 for Ca, 4.46 for Ti and −1.20 for F. A line's dipole needn't follow from the mean Born charges, since their principal values run from −2.42 to −0.59 for F. A flat surface's strongest phonon polariton, at which the permittivity is −1, lies at 655 cm⁻¹.", "The lowest vibration at Γ, at 17i cm⁻¹, is too near zero to tell whether the crystal would distort."]}, "run_times": {"this_property": ["r²SCAN DFPT Γ-point phonons, permittivity and Born charges with their ground state (8 atoms, 4×4×4 k-mesh, further k-points of its own for the field's response): 37 s on 4 vCPUs (Intel Xeon)."]}}